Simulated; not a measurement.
{"formula": "MgCo4Ga11", "space_group": "P2/m", "property": "relaxed structure and formation energy", "method": {"name": "r²SCAN", "program": "dft", "known_error": "On alloys and other crystals with few anions or none in our tests, it missed measured formation enthalpies by 0.05 eV per atom and volumes by 1.5% on average. Its competing phases and elements may have used any of our builds. Put on one zero, their energies agreed within 0.13 meV per atom in nine of ten, but about one magnetic run in fifty ended in another state."}, "notes": ["A learned potential took the relaxation's first steps, and DFT finished it. No distortion of lower symmetry was looked for, except any that an order of spins or orbitals brings, so the crystal may be unstable against one.", "The hull is built from a list of measured and predicted phases of these elements, in the same method. Most of those were relaxed by a learned potential and then loosely by DFT, which in a few left the potential's cell as it was.", "In our tests the cohesive energies of 22 transition metals missed by 0.4 eV per atom on average, and a compound carries its elements' errors in proportion.", "The states at the Fermi level are averaged over about 0.1 eV.", "A label such as Co1 counts that element's sites, in the structure's order.", "The formation energy is relative to hcp Mg, ferromagnetic fcc Co (lower in r²SCAN than its usual form) and α-Ga.", "Our list of phases has no other structure of this formula, so none was compared.", "r²SCAN puts the magnetic metals Cr, Fe and Co too low in energy beside many of their compounds, so one that has been made can seem unstable, most of all where that element is among its competing phases. In our tests, the formation energies of CoSb, Co₂P, Zr₂Co, HfCo₂, FeGe, FeSi and Cr₃Si lay about 0.1 to 0.2 eV per atom above measured ones, but those of Pt's alloys with Cr or Fe (CrPt₃, FePt, FePt₃ and Fe₃Pt) lay about as far below."], "structure": {"cell": {"a": 6.199, "b": 6.222, "c": 6.393, "beta": 91.45}, "sites": [["Mg", "1a", 0, 0, 0], ["Co", "2m", 0.1614, 0, 0.6429], ["Co", "2n", 0.3451, 0.5, 0.1555], ["Ga", "1b", 0, 0.5, 0], ["Ga", "1g", 0.5, 0, 0.5], ["Ga", "1h", 0.5, 0.5, 0.5], ["Ga", "4o", 0.1453, 0.244, 0.3469], ["Ga", "4o", 0.3484, 0.2559, 0.8464]], "relaxed_in": "r²SCAN", "before_relaxation": {"source": "a guess, made by putting other elements into another crystal's structure, and relaxing or resizing it with learned potentials", "space_group": "P2/m", "cell": {"a": 6.174, "b": 6.276, "c": 6.365, "beta": 91.72}, "sites": [["Mg", "1a", 0, 0, 0], ["Co", "2m", 0.1612, 0, 0.6426], ["Co", "2n", 0.3467, 0.5, 0.1542], ["Ga", "1b", 0, 0.5, 0], ["Ga", "1g", 0.5, 0, 0.5], ["Ga", "1h", 0.5, 0.5, 0.5], ["Ga", "4o", 0.1431, 0.2489, 0.3491], ["Ga", "4o", 0.348, 0.256, 0.8446]]}}, "values": {"formation_energy_eV_per_atom": -0.195, "energy_above_hull_meV_per_atom": 8, "cohesive_energy_eV_per_atom": 3.44, "band_gap_eV": 0.0, "states_at_fermi_level_per_eV_per_atom": 0.31, "unenhanced_sommerfeld_coefficient_mJ_per_K2_per_mol_of_atoms": 0.73, "density_g_per_cm3": 6.92, "volume_Å3_per_atom": 15.41, "magnetic_order": "none", "dimensions_of_bonding": 3, "is_polar": false, "nearest_neighbours_Å": {"Co–Ga": 2.31, "Mg–Co": 2.52}, "neighbours": {"Mg": "2 Co at 2.52 Å (180° apart) and 10 Ga (4 at 2.82, 4 at 2.88 and 2 at 3.11 Å) [distorted cuboctahedron]", "Co1": "7 Ga (1 at 2.31, 2 at 2.34 and 4 at 2.43 Å), 1 Mg at 2.52 Å and 1 Co at 2.68 Å", "Co2": "8 Ga at 2.34 to 2.49 Å and 1 Co at 2.80 Å", "Ga1": "2 Co at 2.34 Å (180° apart), 8 Ga (4 at 2.84 and 4 at 2.86 Å) and 2 Mg at 3.11 Å [distorted cuboctahedron]", "Ga2 and Ga3": "2 Co at 2.31 to 2.38 Å (180° apart) and 8 Ga at 2.83 to 2.90 Å", "Ga4": "3 Co (1 at 2.38 and 2 at 2.43 Å), 4 Ga at 2.69 to 2.87 Å and 1 Mg at 2.82 Å", "Ga5": "3 Co (1 at 2.34, 1 at 2.43 and 1 at 2.49 Å), 5 Ga at 2.68 to 3.04 Å and 1 Mg at 2.88 Å"}, "lowest_mixture_of_other_formulas": [{"formula": "CoGa3", "space_group": "P4_2/mnm", "share_of_atoms": 0.5, "formation_energy_eV_per_atom": -0.187, "structure_is_from": "the Materials Project"}, {"formula": "MgCo2Ga5", "space_group": "Pnnm", "share_of_atoms": 0.5, "formation_energy_eV_per_atom": -0.22, "structure_is_from": "our own calculations"}], "energy_above_that_mixture_meV_per_atom": 8}, "notes_on_the_results": {"notes": ["The relaxed crystal is itself among the listed phases, one built by analogy with a form of Co₄ZnGa₁₁.", "No lower state came from starting with parallel or opposed spins. The first, coarse run had moments, which died in the relaxation."]}, "run_times": {"relaxation_and_ground_state": ["The learned potential PET-OMat, first guess at the structure, which DFT may not use (16 atoms): 10 s on 4 vCPUs (AMD EPYC).", "r²SCAN single point (16 atoms, 36 k-points, spin-polarised): 14 s on 4 vCPUs (AMD EPYC).", "r²SCAN single point, 11 runs: from 10 s (16 atoms, 200 k-points, light settings) to 34 s (16 atoms, 200 k-points, spin-polarised, light settings) on 16 vCPUs (AMD EPYC), summing to 3.7 min.", "r²SCAN relaxation, 2 runs (16 atoms, 150 k-points, spin-polarised, 6 steps): 39 to 44 s each on 16 vCPUs (AMD EPYC).", "r²SCAN single point with band energies (16 atoms, 200 k-points, bands at 288 k-points): 20 s on 16 vCPUs (AMD EPYC).", "Together these used 88 vCPU-minutes."]}}